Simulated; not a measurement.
{"material": "A free film of tetragonal (P4₂/nmc) Hf0.5Zr0.5O2 with (101) faces, 5 layers of cations thick, at its crystal's own lattice, with 4 × (O added as a peroxide) on each face of the cell", "series": ["A free film of tetragonal (P4₂/nmc) Hf0.5Zr0.5O2 with (101) faces, 5 layers of cations thick, at its crystal's own lattice, with both faces ended alike. What changes is the ending.", "A free film of a compound in the phase tetragonal (P4₂/nmc) with (101) faces, 5 layers of cations thick, at its crystal's own lattice, with 4 × (O added as a peroxide) on each face of the cell. What changes is the compound.", "A free film of Hf0.5Zr0.5O2 with faces that come from the fluorite cube's {111}, 5 layers of cations thick, at its crystal's own lattice, with 4 × (O added as a peroxide) on each face of the cell. What changes is the phase and its face.", "A free film of tetragonal (P4₂/nmc) Hf0.5Zr0.5O2 with (101) faces, 5 layers of cations thick, at its crystal's own lattice, with n × (O added as a peroxide) on each face of the cell. What changes is the number n."], "method": "Plane-wave PAW DFT in VASP 6.6.1, with static nuclei and a 600 eV cutoff, on a neutral periodic film of Hf10Zr10O48 with 14 Å of vacuum and a dipole correction. It was cut from the crystal's r²SCAN+rVV10 structure (indexed on a cell of 3.580, 3.580 and 5.181 Å at 90.0°, 90.0° and 90.0°), with a face of 7.159 × 7.243 Å at 60.4°. Hf and Zr fill alternate planes, which cross the film. Energies are on a 1×2 k-mesh that is shifted off Γ. Levels are on a 2×2 one with Γ, which can miss a band's edge, and so are HSE06's energies, as differences from r²SCAN+rVV10's. One-shot HSE06 is HSE06's energy and levels on r²SCAN+rVV10's orbitals, without self-consistency. There is no vibrational energy, substrate or electrode. The learned potential PET-MAD, with an electrostatic term of ours, relaxed 1136 arrangements of a face on 1 cut of the crystal, with the inside held, and then 48 whole films. It also relaxed 11 starts made from the forms that like films take at another thickness or strain, in a smaller cell or in a like compound, or from its own with Hf and Zr exchanged. This film comes from such a start. With steps from PET-MAD, r²SCAN+rVV10 relaxed 10 structures, and this is the lowest that keeps the phase. The others ended +0.06, +0.12, -0.19, +0.22, -0.24, +0.25, +0.44, +0.44 and -0.47 eV from it. One that only DFT keeps may have little or no barrier against leaving its phase. No larger cell was searched, and no other phase unless this film or a like one fell into it. Every atom was free, with no symmetry. The other functionals' values are single points on that structure and on its crystal's. By our own marks, a film keeps its phase if at most a twentieth of its middle layers' bonds break, as few are new, and as vectors they lie within 0.3 Å of the crystal's on average, and keep 40% of the differences between their lengths. A bond that moves by over 1.2 Å counts as broken.", "known_errors": ["We have no measured energy for this sort of ending.", "The crystals' ionisation energies in HSE06, one-shot or self-consistent, against 9 from photoemission on oxides and GaN: 7% off on average (our mark is 10%), and 3 are too large in size; the changes between them are 71% off (mark 50%), and 24 of 27 go the right way. This missed our marks.", "A search with twice the effort, from another seed, found a lower form, by over 0.02 J/m², in 3 of 34 films with an ending or moved ions that keep their phase. The largest gain was 0.09 J/m², or 8% of their mean surface energy.", "The records give the forms so found, but a film with no such start may have missed as much.", "In PBEsol, Quantum ESPRESSO's energies for each area differ from VASP's by 1.1% on average, in 82 of our bare films.", "On average over the 306 of our bare Hf0.5Zr0.5O2 films that had both, one-shot HSE06 differs from self-consistent HSE06 by 0.2% in the energy for each area, +0.05 eV (+0.6%) in the ionisation energy and +0.13 eV (+2.4%) in the gap."], "doubts": ["Some of these results are doubtful; see the notes after them."], "thickness_at_the_crystal's_density_nm": 1.47, "r²SCAN+rVV10_phase": "Of the 64 bonds that its middle has as cut, it has broken 1, and it has made 0 new. As vectors they lie 0.14 Å from the crystal's, and have 117% of the differences between their lengths. The coordination there is 6.4. So it keeps its phase. It is only metastable, as another film that was found lies 0.47 eV a cell (23 meV per cation) lower in r²SCAN+rVV10, at the same lattice. Of the 64 bonds that that one's middle has as cut, it has broken 8, and it has made 0 new. As vectors they lie 0.38 Å from the crystal's, and have 152% of the differences between their lengths. The coordination there is 6.1. So it has left its phase, as it was cut. Of the compound's crystals that we calculated, each turned and strained to fit, the nearest to its middle is monoclinic (P2₁/c), with the atoms a root-mean-square 0.26 Å off, and the next is non-polar orthorhombic (Pbcn), at 0.27 Å. That is no close fit.", "energies": {"about": "The film's energy over that of its crystal and the gases, for the area of its two faces, so it's their mean. The cell takes up 4 O2, as free molecules at 0 K.", "surface_energy_J_per_m2": {"r²SCAN+rVV10": 2.151, "r²SCAN": 2.047, "PBEsol": 1.764, "LDA": 1.572, "one-shot HSE06": 2.131, "spread_as_percent_of_the_main_value": 27}, "the_compound's_usual_phase": "monoclinic (P2₁/c)", "the_film's_energy_over_that_phase's_crystal_and_the_gases_meV_per_cation": {"r²SCAN+rVV10": 700.2, "r²SCAN": 690.1, "PBEsol": 603.1, "LDA": 527.0, "one-shot HSE06": 725.4}, "its_own_crystal's_part_of_that_meV_per_cation": {"r²SCAN+rVV10": 94.9, "r²SCAN": 114.1, "PBEsol": 106.6, "LDA": 84.7, "one-shot HSE06": 125.9}, "coverage": "8.87 × (O added as a peroxide) per nm²", "energy_of_the_change_from_the_bare_film_eV": {"for": "each (O added as a peroxide)", "r²SCAN+rVV10": 0.453, "r²SCAN": 0.542, "PBEsol": 0.385, "LDA": 0.09, "one-shot HSE06": 0.669, "methods_agree_on_the_sign": "yes"}}, "r²SCAN+rVV10_stress": {"about": "The film's stress beyond its crystal's, as the mean of its two faces. It's positive where a face would shrink, and x is along the cell's first axis.", "surface_stress_N_per_m": {"xx": -2.77, "yy": 0.17, "xy": -0.18}}, "levels_eV": {"the_top's_vacuum_over_the_bottom's": {"r²SCAN+rVV10": 0.06, "r²SCAN": 0.07, "PBEsol": 0.06, "LDA": 0.05}, "about_the_edges": "Against the vacuum beside each face. The film's own edges are its last filled and first empty levels, wherever in the film they lie. The crystal's edges are those of the bulk, placed by the mean potential at the middle layers' cations, so they leave out surface states and confinement.", "the_film's_own_edges": {"r²SCAN+rVV10": {"top": {"ionisation_energy": 7.38, "electron_affinity": 4.19}, "bottom": {"ionisation_energy": 7.32, "electron_affinity": 4.13}, "gap": 3.19}, "one-shot HSE06": {"top": {"ionisation_energy": 8.24, "electron_affinity": 3.57}, "bottom": {"ionisation_energy": 8.18, "electron_affinity": 3.51}, "gap": 4.67}}, "the_crystal's_edges": {"r²SCAN+rVV10": {"top": {"ionisation_energy": 7.96, "electron_affinity": 3.14}, "bottom": {"ionisation_energy": 7.9, "electron_affinity": 3.07}, "gap": 4.82}, "one-shot HSE06": {"top": {"ionisation_energy": 8.66, "electron_affinity": 2.63}, "bottom": {"ionisation_energy": 8.6, "electron_affinity": 2.57}, "gap": 6.03}}, "change_in_the_crystal's_ionisation_energy_from_the_bare_film_as_the_faces'_mean": {"r²SCAN+rVV10": 0.29, "one-shot HSE06": 0.29, "methods_agree_on_the_sign": "yes"}, "a_triplet's_energy_over_this_state_in_r²SCAN+rVV10": "about 3.2. "}, "r²SCAN+rVV10_structure": {"about": "Coordinations are Hoppe's effective ones, with their weighted bond lengths. An anion's charge is Bader's, with its hydrogens'. A face's anions are those down to 1.2 Å under its outer layer of cations.", "space_group_within_0.05_A": "P1", "its_cut_leaves_two_like_faces": true, "the_crystal": {"coordination": 6.7, "bond_A": 2.15, "bader_charge_e": 2.68, "anions": ["8 O on 4 cations at 2.22 Å, -1.34 e"]}, "layers_of_cations_from_the_top": {"coordination": [7.5, 6.2, 6.4, 6.1, 7.6], "bond_A": [2.147, 2.123, 2.141, 2.123, 2.15], "bader_charge_e": [2.63, 2.68, 2.68, 2.67, 2.64]}, "spacings_between_them_A": [3.05, 2.969, 2.999, 3.12], "their_changes_from_the_crystal's_percent": [3.6, 0.8, 1.8, 5.9], "each_face's_anions_and_any_foreign_ones_inside": {"top": ["2 O on 3 cations at 2.07 Å, -1.28 e", "2 O on 4 cations at 2.22 Å, -1.34 e", "6 O of a peroxide on 2 cations at 2.20 Å, -0.63 e", "2 O of a peroxide on 3 cations at 2.18 Å, -0.79 e"], "bottom": ["3 O on 3 cations at 2.09 Å, -1.29 e", "1 O on 4 cations at 2.17 Å, -1.34 e", "5 O of a peroxide on 2 cations at 2.18 Å, -0.65 e", "3 O of a peroxide on 3 cations at 2.23 Å, -0.72 e"]}, "cell_A": [[7.159, 0.0, 0.0], [3.58, 6.297, 0.0], [0.0, 0.0, 29.2]], "fractional_positions": {"O": "0.9844 0.1701 0.7595; 0.8250 0.6598 0.7565; 0.4615 0.5099 0.7531; 0.0414 0.6301 0.7486; 0.3786 0.1587 0.7468; 0.4575 0.7083 0.7400; 0.8843 0.1129 0.7221; 0.4845 0.0772 0.7020; 0.0674 0.3220 0.6842; 0.1483 0.7408 0.6778; 0.5767 0.3916 0.6708; 0.7138 0.6897 0.6688; 0.2794 0.9659 0.6368; 0.7944 0.9811 0.6365; 0.2914 0.4018 0.6244; 0.8092 0.4073 0.6052; 0.4298 0.6334 0.5819; 0.9413 0.6522 0.5785; 0.4858 0.0548 0.5727; 0.0025 0.0442 0.5696; 0.6252 0.2887 0.5309; 0.1215 0.2867 0.5297; 0.6447 0.7167 0.5210; 0.1542 0.7208 0.5160; 0.7826 0.9479 0.4835; 0.2822 0.9527 0.4771; 0.3362 0.3680 0.4714; 0.8218 0.3743 0.4659; 0.9771 0.6216 0.4307; 0.4519 0.6032 0.4256; 0.5052 0.0232 0.4196; 0.9814 0.0288 0.4148; 0.1277 0.2664 0.3891; 0.5991 0.2634 0.3709; 0.6870 0.6736 0.3645; 0.1642 0.6751 0.3613; 0.3251 0.9648 0.3278; 0.8877 0.2547 0.3247; 0.8051 0.9090 0.3201; 0.3122 0.3213 0.3072; 0.4530 0.5788 0.2969; 0.9313 0.5430 0.2769; 0.3114 0.3707 0.2574; 0.0892 0.9231 0.2551; 0.5862 0.5131 0.2549; 0.6066 0.9850 0.2493; 0.9027 0.1237 0.2406; 0.4140 0.9659 0.2405", "Hf": "0.7537 0.4511 0.7153; 0.3007 0.4219 0.6986; 0.1232 0.7694 0.6041; 0.6314 0.7456 0.5998; 0.4694 0.0736 0.5016; 0.9667 0.0811 0.4995; 0.3022 0.4033 0.4036; 0.8026 0.3799 0.3943; 0.1102 0.6727 0.2946; 0.6199 0.7554 0.2935", "Zr": "0.2291 0.9983 0.7069; 0.8296 0.8560 0.7021; 0.6205 0.2688 0.6016; 0.1262 0.2544 0.5995; 0.9659 0.5906 0.5002; 0.4694 0.5782 0.4971; 0.3036 0.9162 0.3962; 0.8086 0.8887 0.3935; 0.6455 0.2295 0.2936; 0.1255 0.1896 0.2785"}}, "notes_on_the_results": {"doubts": ["The bare film that its change counts from is only metastable, 0.03 J/m² over one that has left the phase, in r²SCAN+rVV10.", "No barrier towards the lower film was calculated, so this one may only rest on a shoulder on the way there."]}, "run_times": ["a crystal's r²SCAN+rVV10 relaxation in VASP, with steps from PET-MAD, 5 runs (12 to 24 atoms): 246 to 776 s each on 16 vCPUs (AMD EPYC, Intel Xeon).", "a search of the faces with the learned potential PET-MAD, 5 runs (60 to 68 atoms): 301 to 926 s each on 16 vCPUs (AMD EPYC, Intel Xeon).", "a film's r²SCAN+rVV10 relaxation in VASP, with steps from PET-MAD, 16 runs (60 to 68 atoms): 713 to 1,944 s each on 16 vCPUs (AMD EPYC, Intel Xeon).", "relaxations with the learned potential PET-MAD, 5 runs (60 to 68 atoms): 69 to 126 s each on 8 vCPUs (AMD EPYC, Intel Xeon).", "a film's single points in VASP, in r²SCAN+rVV10, r²SCAN, PBEsol and the LDA, with Bader's charges by critic2, 2 runs (60 to 68 atoms): 989 to 1,279 s each on 16 vCPUs (AMD EPYC).", "a film's r²SCAN+rVV10 single point in VASP, as a triplet (68 atoms): 2,765 s on 16 vCPUs (AMD EPYC).", "a film's one-shot HSE06 single point in VASP, after one in r²SCAN+rVV10, 2 runs (60 to 68 atoms): 1,426 to 1,808 s each on 16 vCPUs (AMD EPYC).", "a crystal's single points in VASP, in r²SCAN+rVV10, r²SCAN, PBEsol and the LDA, with Bader's charges by critic2 (12 atoms): 261 s on 8 vCPUs (AMD EPYC).", "a crystal's one-shot HSE06 single point in VASP, after one in r²SCAN+rVV10, 3 runs (12 atoms): 203 to 313 s each on 8 vCPUs (AMD EPYC).", "a crystal's single points in VASP, in r²SCAN+rVV10, r²SCAN, PBEsol and the LDA, with Bader's charges by critic2, 2 runs (12 atoms): 192 to 322 s each on 16 vCPUs (AMD EPYC).", "a molecule's r²SCAN+rVV10 relaxation in VASP, with steps from PET-MAD, and its single points in the other functionals (2 atoms): 832 s on 16 vCPUs (AMD EPYC)."]}